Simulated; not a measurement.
{"formula": "K3AgMgCl6", "space_group": "R-3m", "property": "spin–orbit splittings at the band edges", "method": {"name": "r²SCAN with spin–orbit coupling", "program": "dft", "known_error": "In our tests on 11 semiconductors with no atom heavier than tellurium, r²SCAN's split-off energies were typically 5% under the measured ones (in Carrier and Wei, arXiv:cond-mat/0403409), while its gaps are usually too narrow, and its spin splittings have had only one test against measurement (Sakano et al., arXiv:1205.3005)."}, "notes": ["The bands, and so the gap, were made self-consistent with spin–orbit coupling, with no atom moved.", "The crystal has an inversion, which with time reversal keeps every level twofold, so no band's spins are split.", "Coordinates of k are in the reciprocal axes of the conventional cell.", "The remaining notes are on the crystal's structure and ground state.", "r²SCAN+rVV10 puts Cu's and Ag's filled d levels too high, so such a compound's gap is typically 1 to 2 eV too narrow, and can close."], "values": {"r²SCAN_gap_without_the_coupling_eV": 3.94, "r²SCAN_gap_with_the_coupling_eV": 3.91, "valence_top_at": "near k = (0.06, 0.94, 0.11)", "conduction_bottom_at": "Γ", "valence_spin_splitting_meV": 0, "valence_spin_splitting_coefficient_α_eV_Å": 0, "conduction_spin_splitting_meV": 0, "conduction_spin_splitting_coefficient_α_eV_Å": 0}, "structure": {"cell": {"a": 12.653, "c": 6.698}, "sites": [["K", "9d", 0.5, 0, 0.5], ["Ag", "3b", 0, 0, 0.5], ["Mg", "3a", 0, 0, 0], ["Cl", "18h", 0.0928, 0.9072, 0.2214]], "relaxed_in": "r²SCAN+rVV10", "starting_structure": "a calculated one, made by putting other elements into a structure from the Materials Project or the Crystallography Open Database and relaxing it with the learned potential PET-OMat"}, "ground_state": {"method": "r²SCAN+rVV10", "program": "dft", "energy_above_hull_meV_per_atom": 72, "magnetic_order": "none"}, "notes_on_the_results": {"notes": ["Without the coupling, neither edge is a threefold level that lies clear of the other bands, so no split-off energy is given."]}, "run_times": {"this_property": ["r²SCAN single point, 2 runs (11 atoms): 6 s (32 k-points) and 13 s (135 k-points) on 4 vCPUs (Intel Xeon).", "r²SCAN single point with band energies, 2 runs (11 atoms, 32 k-points): 20 s (bands at 33 k-points) and 20 s (bands at 34 k-points) on 4 vCPUs (Intel Xeon).", "r²SCAN+SOC single point with band energies (11 atoms, 32 k-points, with a search for the band edges over many further k-points): 14 s on 16 vCPUs (Intel Xeon).", "Together these used 7.7 vCPU-minutes."]}}